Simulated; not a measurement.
{"formula": "Co2Al9", "space_group": "P2_1/c", "property": "dilute substitutional solute", "of": {"solute": "Sn"}, "method": {"name": "r²SCAN supercell, relaxed in a fixed cell and corrected for its strain", "program": "dft", "known_error": "In pure non-magnetic metals, plain r²SCAN missed 22 measured heats of solution by 0.13 eV on average and up to 0.5, 32 changes of volume by 0.6 Å³ and up to 3.8, with transition metals' the worst, and 18 bindings with a vacancy by 0.07 eV and up to 0.2, and all three heats at saturation were 0.3 to 0.7 eV too high; no compound was checked."}, "notes": ["One atom of Sn took the place of one of Al or Co in a supercell of 88 atoms that repeats every 11.8 Å, and the atoms were relaxed in the fixed cell. Each of six unlike sites was calculated.", "An element's sites are numbered in the order in which the structure lists them."], "structure": {"cell": {"a": 6.144, "b": 6.234, "c": 8.473, "beta": 95.11}, "sites": [["Co", "4e", 0.2636, 0.1179, 0.8335], ["Al", "2a", 0, 0, 0], ["Al", "4e", 0.0874, 0.71, 0.2296], ["Al", "4e", 0.216, 0.1141, 0.5435], ["Al", "4e", 0.3905, 0.6915, 0.4972], ["Al", "4e", 0.4068, 0.0362, 0.267]], "relaxed_in": "r²SCAN", "starting_structure": "a calculated one from the Materials Project"}, "values": {"replaces": "Al", "site": ["Al", "4e", 0.216, 0.1141, 0.5435], "heat_of_solution_from_its_element_eV": 0.74, "chemical_potential_of_the_replaced_atom_for_that_heat_from_its_element_eV": -0.06, "heat_of_solution_at_saturation_eV": 0.74, "change_of_volume_Å3_per_solute_atom": 6.2}, "ground_state": {"method": "r²SCAN", "program": "dft", "energy_above_hull_meV_per_atom": 0, "magnetic_order": "none"}, "notes_on_the_results": {"notes": ["Its heat of solution on Al3 is 0.74 eV, counted from grey Sn (space group Fd-3m). That is for the growth of the host that favours the solute most, with a chemical potential, counted from the element at 0 K, of −0.06 eV for Al, in equilibrium with solid CoAl₃ (structure by analogy). The heat would be 0.79 eV on Al5, 0.87 eV on Al2, 1.00 eV on Al4, 1.56 eV on Al1 and 2.36 eV on Co, in the growth that favours each. So those differences needn't be site preferences. The Sn prefers the site of Al3 to that of Co by 1.89 eV where the host is grown poorest in Al, and the site of Al3 to that of Co by 1.55 eV where it is poorest in Co. None of the compounds of Sn that were calculated would form first in that growth, so the heat at saturation is the same. The higher the heat at saturation, the less dissolves. r²SCAN puts grey tin about 0.1 eV too low beside the metal, which raises a heat that is counted from it.", "With the Sn on Al3, relaxing moves the nearest atoms: 2 Co by 0.04 Å outwards on average; 7 Al by 0.02 to 0.21 Å outwards. The Sn ends 0.15 Å off the site, and as nearest neighbours has 2 Co at 2.53 to 2.59 Å and 8 Al at 2.83 to 2.99 Å. By the cell's stress and the host's bulk modulus, each atom of Sn would swell the crystal by 6.2 Å³, or 42% of a mean atom's volume. This state has no moments, and no run started with one on the solute.", "On Al5 the Sn would change the volume by +7.2 Å³, and has 2 Co at 2.52 to 2.55 Å and 7 Al at 2.77 to 2.97 Å. On Al2 it would change the volume by +7.5 Å³, and has 2 Co at 2.50 to 2.53 Å and 7 Al at 2.79 to 3.03 Å. On Al4 it would change the volume by +7.3 Å³, and has 2 Co at 2.56 to 2.60 Å and 10 Al at 2.78 to 2.96 Å. On Al1 it would change the volume by +8.1 Å³, and has 2 Co at 2.42 Å and 8 Al at 2.75 to 2.84 Å. On Co it would change the volume by +21.0 Å³, and has 9 Al at 2.67 to 2.86 Å.", "No site between the atoms was calculated. Each cell was relaxed again after the Sn had been pushed 0.3 Å off its place, so that no symmetry could hold it. That gained no more than 0.02 eV. A lower form may still have been missed. Zero-point motion and the entropy of vibrations are left out."]}, "run_times": {"this_property": ["Choice of a supercell: 2 s on 16 vCPUs (AMD EPYC).", "r²SCAN single point, 15 runs: from 18 s (22 atoms, 500 k-points) to 4.8 min (88 atoms, 5×5×5 k-mesh) on 16 vCPUs (AMD EPYC), summing to 29 min.", "r²SCAN relaxation in a fixed cell, 18 runs (88 atoms, 16 k-points): from 34 s (4 steps) to 82 s (6 steps) on 16 vCPUs (AMD EPYC), summing to 16 min.", "Together these used 12 vCPU-hours.", "Its runs, timed or not, include those on the perfect crystal, but not any shared ones behind its elements' energies and its competing phases."]}}